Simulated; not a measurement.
{"title": "SiH₂(g) → SiH₂*, at a bare Si atom at a step's edge on otherwise H-covered 4H-SiC(000-1) with bilayer steps", "sort": "addition to dangling bonds", "process": "epitaxy on 4H-SiC from the vapour, or its doping, pretreatment or contamination", "equation": "SiH₂(g) → SiH₂*", "surface": "H-covered 4H-SiC(000-1) with bilayer steps: the face that ends in C, with a strip of the top bilayer, four zigzag chains wide, that runs along ⟨11-20⟩ and repeats every eight. The slab is two atomic layers thinner between the strips. The site is at the edge that ends in atoms with one dangling bond each. At the other edge, a top atom of Si is bonded to the lower terrace, and one of C bears two H. The terraces are far narrower than an off-axis wafer's, and only one of the polytype's two sorts of bilayer is on top. Each dangling bond bears H, except at the reacting site. The site is two neighbouring atoms of a step's edge (Si and Si), of which the first bears nothing and the second H. The step takes place at the first of those two atoms. What it costs to uncover a site isn't counted. In the equation, * marks a group on the surface.", "molecules": ["silylene"], "series": [{"series": "addition to dangling bonds, as the face changes (reaction: SiH₂(g) → SiH₂*; crystal: 4H-SiC; cover of the other sites: H; other atom's group: H)", "what_changes": "the face", "here": "(000-1) with bilayer steps, at a bare Si atom at a step's edge"}, {"series": "addition to dangling bonds, as the reaction changes (crystal: 4H-SiC; face: (000-1) with bilayer steps; cover of the other sites: H; other atom's group: H; at a bare Si atom at a step's edge)", "what_changes": "the reaction", "here": "SiH₂(g) → SiH₂*"}], "method": {"slab": "The slab has 6 atomic layers, and was built at the bulk's r²SCAN+rVV10 lattice constants. Its lowest two layers are held, as is the underside's ending of H. The top's reconstruction and cover were chosen, and weren't tested against others. For this record DFT relaxed all but the 96 held atoms of the slab's 231 (Si₈₀C₈₀H₇₁), in a periodic cell of 12.30 by 21.30 Å at 90° (2.62 nm²) that is 25 Å high.", "dft": "Plane-wave PAW DFT in our DFT code, with a cutoff of 510 eV (around which the plane waves fade out), the single k-point (0.25, 0.25), Gaussian smearing of 0.02 eV and a dipole correction. Each gas is one molecule in a box, at the same cutoff. Structures were converged on r²SCAN+rVV10's own forces, to 0.03 eV/Å unless a doubt says otherwise, by our optimiser, in which a learned potential only chooses the next point. Each energy is then a single point with a search for lower electronic states, magnetic ones included. The values in HSE06-D3(BJ), rev-vdW-DF2, RPBE and ωB97M-V are such single points on r²SCAN+rVV10's structures, and not those methods' own minima or saddles. RPBE has no dispersion term, so can put a state that dispersion binds, as it does a large adsorbed molecule, far too high.", "search": "Paths were searched with the potential PET-MAD (PET-MAD-S 1.6, learned from r²SCAN without spin), with D3(BJ) added. From 1 choice of reacting atoms it relaxed 80 poses with the bonds half made, tried to climb from 8 of them to saddles, and drove the bonds from 10 other starts, and found 10 paths, repeats included. One of the lowest paths was then tried in DFT. A lower path, or another reaction altogether, may exist. Any barrier between the gas and the path's start wasn't searched for in DFT.", "clusters": "A value “on a cluster” is the slab's in ωB97M-V, plus the named method's less ωB97M-V's on C3H11Si2, which is cut from each structure around the reacting atoms, with H on its 7 cut bonds. A gas is its own cluster. Those runs are our DFT code's, all-electron and scalar-relativistic, with the functionals in x2c-TZVPPall with added diffuse functions, and with no counterpoise correction. CCSD(T) is on restricted Hartree–Fock orbitals, with a frozen core and frozen natural orbitals, in x2c-TZVPPall, and MP2 adds the step to x2c-QZVPPall with diffuse functions, without extrapolating. Whatever the cluster leaves out, such as most of a molecule's binding by dispersion, stays the hybrid's. As a test of the cut, the change from r²SCAN+rVV10 to ωB97M-V in the reaction energy differs by 0.09 eV between cluster and slab, or 3% of that value.", "zero_point_terms": "They are harmonic, from the vibrations of 9 atoms at and around the reacting bonds, with all the others held. Each is for r²SCAN+rVV10's own states, and needn't suit a method whose value is between others."}, "known_errors": ["This sort of step missed our check against measurements. Against the measured activation energy of acetylene's sticking on Si(001), with zero-point terms added and the lowest of our mechanisms, r²SCAN+rVV10 was 0.50 eV too low (311% of its size). On the same structures the error was 0.48 eV (302%) in HSE06-D3(BJ), 0.41 eV (255%) in rev-vdW-DF2, 0.01 eV (6%) in RPBE. An apparent activation energy of sticking is only a rough measure of the saddle's energy from the gas.", "In 94 random steps of this kind, a second search with two to four times the tries found a path more than 0.1 eV lower, or one with no barrier, in 6, where barriers averaged 1.0 eV. Six slower ones hadn't ended, and neither search can find a mechanism that wasn't among its routes.", "On our structures, mostly of non-metals, VASP's single points repeated 133 of r²SCAN+rVV10's barriers to 0.008 eV on average (1% of their mean size), and 159 reaction energies to 0.012 eV (1%). A finer k-mesh moved such values by under 0.01 eV on average (under 1%), and by 0.17 eV at most.", "Energies are electronic ones, extrapolated to no smearing, with no zero-point, thermal or entropy terms and no spin–orbit coupling. They hold for this slab and coverage, and the slab's size wasn't varied for this case."], "doubts": ["Some of these results are doubtful; see the notes after them."], "reacting_bonds": {"site_and_mechanism": "one Si atom bonds to the bare site", "bonds_to_form": ["Si232–Si19"]}, "outcome": "No barrier was found along this path. DFT followed it downhill to the reacted state. It starts 0.35 eV below the reactants apart, with the gas's nearest atom 2.9 Å from one of the surface's.", "values": [{"quantity": "barrier from the path's start to its end", "definition": "No saddle was found, in r²SCAN+rVV10. The other methods didn't test that.", "eV": {"r²SCAN+rVV10": 0.0}}, {"quantity": "reaction energy", "definition": "The energy of the path's end less that of the reactants apart. It's negative where the step releases energy. The product is the minimum in which this path ends, and may not be the lowest.", "eV": {"r²SCAN+rVV10": -2.74, "CCSD(T) on a cluster": -2.55, "HSE06-D3(BJ)": -2.92, "rev-vdW-DF2": -2.5, "RPBE": -2.04, "ωB97M-V": -2.52}, "agreement": "The slab's 4 methods with dispersion agree on the sign, and span 0.42 eV, or 15% of r²SCAN+rVV10's value. RPBE, without dispersion, has the same sign as r²SCAN+rVV10.", "zero_point_term_to_add_eV": {"r²SCAN+rVV10": 0.12}}], "states": {"about": "All of these are r²SCAN+rVV10's, unless a key names another method. An atom's number is its place in the cell, and a bonded neighbour is any atom within about 1.3 times the sum of the covalent radii, which at a saddle can be a mere contact. Energies count from the surface before the step, with any arriving gas far away. Stiff vibrations are the harmonic ones above 1300 cm⁻¹, of the atoms around the reacting bonds alone. Atoms' moments are Hirshfeld's. A slab's gap and edges are those of the whole thin slab at its k-points, surface states and underside included, so they aren't the material's own. Those points omit Γ, so they can overstate even the slab's gap, and serve only to compare states. Where a molecule has no bound empty level, its LUMO is a state of its box. The dipole is the whole cell's, and is positive where its positive end is on top.", "in_order": [{"state": "the surface before the step", "is": "a minimum", "stiff_vibrations_per_cm": [3015, 3015], "bonded_neighbours_Å": {"Si19": "C2 1.87, C3 1.87, C47 1.88"}, "bader_charges_e": {"Si19": 2.14}, "moments_muB": {"cell": 1.0, "Si19": 0.58}, "gap_eV": {"r²SCAN+rVV10": 1.86, "HSE06-D3(BJ)": 2.3}, "band_edges_from_the_vacuum_eV": {"r²SCAN+rVV10": {"highest_filled": -3.76, "lowest_empty": -1.9}, "HSE06-D3(BJ)": {"highest_filled": -4.06, "lowest_empty": -1.76}}, "dipole_e_Å": 2.49}, {"state": "the arriving gas", "is": "a molecule of SiH₂", "stiff_vibrations_per_cm": [2040, 2044], "bonded_neighbours_Å": {"Si232": "H234 1.52, H233 1.52"}, "bader_charges_e": {"Si232": 1.38}, "homo_lumo_gap_eV": {"r²SCAN+rVV10": 2.58, "HSE06-D3(BJ)": 3.01}}, {"state": "the path's start", "is": "no minimum, but the point from which DFT's free relaxation began, as the potential's search placed it", "energy_eV": -0.35, "lengths_Å": {"Si232–Si19": 3.92}}, {"state": "the path's end", "is": "a minimum", "energy_eV": -2.74, "lengths_Å": {"Si232–Si19": 2.37}, "stiff_vibrations_per_cm": [2144, 2167, 3007, 3007], "bonded_neighbours_Å": {"Si19": "C3 1.87, C2 1.87, C47 1.89, Si232 2.37", "Si232": "H234 1.49, H233 1.50, Si19 2.37"}, "bader_charges_e": {"Si19": 2.37, "Si232": 1.14, "sum over the atoms from the gas": -0.25}, "moments_muB": {"cell": 1.0, "Si232": 0.7}, "gap_eV": {"r²SCAN+rVV10": 2.03, "HSE06-D3(BJ)": 2.45}, "dipole_e_Å": 2.36}]}, "structures": {"about": "Positions in Å of the reacting groups and the atoms that hold them, with the vacuum along +z. The slab is periodic in its plane, so two bonded atoms may be printed a cell apart. The minima and saddles are r²SCAN+rVV10's.", "the path's start": "C2 4.60 9.74 13.14; C3 7.70 9.74 13.14; Si19 6.15 8.92 12.54; C47 6.15 8.87 10.65; Si232 6.44 7.56 16.21; H233 6.31 8.99 16.72; H234 5.41 7.05 17.22", "the path's end": "C2 4.60 9.75 13.13; C3 7.69 9.75 13.13; Si19 6.15 8.86 12.55; C47 6.15 8.86 10.65; Si232 6.27 6.84 13.77; H233 6.79 7.18 15.13; H234 5.04 6.02 13.96"}, "notes_on_the_results": {"doubts": ["The single point of the arriving gas has a force of 0.24 eV/Å, where the run that made its structure had 0.01."]}, "run_times": ["relaxations with the learned potential PET-MAD and D3(BJ) (231 atoms): 40 s on 8 vCPUs (Intel Xeon).", "search for the step's paths with the learned potential PET-MAD and D3(BJ) (234 atoms): 1,243 s on 16 vCPUs (AMD EPYC).", "r²SCAN+rVV10 relaxation in our DFT code, with the learned potential PET-MAD choosing the steps (231 atoms): 286 s on 16 vCPUs (AMD EPYC).", "r²SCAN+rVV10 single point in our DFT code, with a search for lower electronic states, 3 runs (231 to 234 atoms): 204 to 468 s each on 16 vCPUs (AMD EPYC).", "r²SCAN+rVV10 relaxation of a molecule in our DFT code, with the learned potential PET-MAD choosing the steps (3 atoms): 16 s on 8 vCPUs (AMD EPYC).", "r²SCAN+rVV10 single point of a molecule in our DFT code, with a search for lower electronic states (3 atoms): 55 s on 8 vCPUs (AMD EPYC).", "r²SCAN+rVV10 search for saddles and their ends in our DFT code, with the learned potential PET-MAD choosing the steps (234 atoms): 1,044 s on 16 vCPUs (AMD EPYC).", "rev-vdW-DF2 single point of a molecule in our DFT code, with a search for lower electronic states (3 atoms): 14 s on 8 vCPUs (AMD EPYC).", "RPBE single point of a molecule in our DFT code, with a search for lower electronic states (3 atoms): 8 s on 8 vCPUs (AMD EPYC).", "HSE06-D3(BJ) single point of a molecule in our DFT code, with a search for lower electronic states (3 atoms): 20 s on 8 vCPUs (AMD EPYC).", "ωB97M-V single point of a molecule in our DFT code, with a search for lower electronic states (3 atoms): 45 s on 8 vCPUs (AMD EPYC).", "rev-vdW-DF2 single point in our DFT code, with a search for lower electronic states, 2 runs (231 to 234 atoms): 147 to 182 s each on 16 vCPUs (AMD EPYC).", "RPBE single point in our DFT code, with a search for lower electronic states, 2 runs (231 to 234 atoms): 104 to 208 s each on 16 vCPUs (AMD EPYC).", "HSE06-D3(BJ) single point in our DFT code, with a search for lower electronic states, 2 runs (231 to 234 atoms): 23 to 27 s each on one H200.", "ωB97M-V single point in our DFT code, with a search for lower electronic states, 2 runs (231 to 234 atoms): 92 to 114 s each on one H200.", "r²SCAN+rVV10 force constants by finite differences in our DFT code, 2 runs (231 to 234 atoms): 1,066 to 2,141 s each on 16 vCPUs (AMD EPYC).", "r²SCAN+rVV10 force constants by finite differences in our DFT code (3 atoms): 43 s on 8 vCPUs (AMD EPYC).", "single points of a molecule or a capped cluster in HSE06-D3(BJ), ωB97M-V, r²SCAN+rVV10, in a triple-zeta basis, in our DFT code, 3 runs (3 to 16 atoms): 4 to 19 s each on 8 vCPUs (AMD EPYC).", "CCSD(T) of a molecule or a capped cluster in a triple-zeta basis, with MP2 in a quadruple-zeta one, in our DFT code, 3 runs (3 to 16 atoms): 5 to 157 s each on 8 vCPUs (AMD EPYC)."]}